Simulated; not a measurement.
{"material": "AlN with Mg on 12.5% of the cation sites and Sn on 12.5% of the cation sites, stress-free", "series": ["AlN with 6 Mg on cation sites and 6 X on cation sites, in a cell of 48 formula units, stress-free: the element X changes", "AlN with 6 X on cation sites and 6 Sn on cation sites, in a cell of 48 formula units, stress-free: the element X changes", "AlN with n Mg on cation sites and n Sn on cation sites, in a cell of 48 formula units, stress-free: the number n changes"], "method": "Plane-wave PAW DFT in our DFT code, with static nuclei, in a neutral periodic cell of 48 formula units, Al36Mg6Sn6N48. Structures were searched with the learned potential PET-MAD, which also proposed the steps, and relaxed on r²SCAN+rVV10's forces at the k-point (¼, ¼, ¼). Values in r²SCAN, PBEsol and LDA are each relaxed again in that functional, on its own lattice, and HSE06's are single points on the r²SCAN+rVV10 structures. Energies, gaps and charges are taken on four k-points that include Γ, after a search for lower electronic states, which also tries spin in the main method, and in the others if the gap is narrow. A gap is between the last filled and the first empty level there, a defect's included. The smooth cutoff is centred at 570 eV, or 510 eV in HSE06. The cell's size and c/a are free, and it keeps its hexagonal or cubic shape. The cations are in one fixed quasi-random arrangement. Coordinations are Hoppe's effective ones, with their weighted bond lengths. The layered structure is the wurtzite's own cell, relaxed with each column's mean buckling held at zero, so it needn't be a minimum. Rock salt and zinc blende have a quasi-random arrangement of their own. Two cells' levels are lined up by the mean electrostatic potential at their N atoms. There is no vibrational, surface or interface energy.", "known_errors": ["The checks against measurements give mean differences, for r²SCAN+rVV10 unless another method is named. Our marks were set beforehand. A value's is in brackets, and changes between compositions or stresses have to be within 50% of their size, with 80% going the right way.", "The lattice constant a, against AlScN and GaScN films: 0.8% off on 13 values (mark 1%); the changes are 31% off; 9 of 9 go the right way. This met our marks.", "The ratio c/a, against AlScN, AlBN, GaScN and ZnMgO films: 0.9% off on 20 values (mark 1.5%); the changes are 33% off; 12 of 12 go the right way. This met our marks.", "The HSE06 gap, against AlScN, AlBN, AlYN and ZnMgO films: 12% off on 13 values (mark 10%); the changes are 39% off; 7 of 8 go the right way. This missed our marks.", "The dopant's share past which rock salt is lower than wurtzite, against where it first appears in films: 33% off on 4 values (mark 25%). This missed our marks. It's 49% against 35 to 40% in AlScN, 37% against 58% in ZnMgO, and 19% against 30% in AlCrN.", "Other dopants weren't checked, nor the effects of vacancies or strain.", "VASP's r²SCAN+rVV10 differs by 1% on 7 energies (of 339 meV per formula unit on average).", "In undoped crystals, on 33 energies (of 350 meV per formula unit on average), the differences from the RPA are 3% for r²SCAN+rVV10, 5% for r²SCAN, 9% for PBEsol, 6% for LDA and 4% for HSE06.", "A doped cell's stress-free phases are searched twice, the second time harder. So a lower form may remain.", "Another quasi-random arrangement of the dopants changed 36 energies between phases by 5% on average, and 27 meV per formula unit at most."], "energy_over_the_wurtzite_phase_meV_per_formula_unit": {"layered hexagonal (held flat)": {"r²SCAN+rVV10": 213.9, "r²SCAN": 223.9, "PBEsol": 187.3, "LDA": 185.7, "HSE06": 215.3, "methods_agree_on_the_sign": "yes"}, "rock salt": {"r²SCAN+rVV10": 287.6, "r²SCAN": 331.4, "PBEsol": 217.7, "LDA": 205.0, "HSE06": 295.9, "methods_agree_on_the_sign": "yes"}, "zinc blende": {"r²SCAN+rVV10": 17.8, "r²SCAN": 18.2, "PBEsol": 15.6, "LDA": 15.1, "HSE06": 21.7, "methods_agree_on_the_sign": "yes"}}, "lowest_of_these": {"r²SCAN+rVV10": "wurtzite", "r²SCAN": "wurtzite", "PBEsol": "wurtzite", "LDA": "wurtzite", "HSE06": "wurtzite"}, "changes": {"from": "AlN, stress-free", "the layered hexagonal (held flat) phase's energy over the wurtzite phase's, in meV per formula unit": {"r²SCAN+rVV10": -3.5, "r²SCAN": -3.5, "PBEsol": 2.6, "LDA": 4.5, "HSE06": -0.6, "methods_agree_on_the_sign": "no"}, "the rock salt phase's energy over the wurtzite phase's, in meV per formula unit": {"r²SCAN+rVV10": -13.3, "r²SCAN": -10.8, "PBEsol": 9.0, "LDA": 11.0, "HSE06": 5.5, "methods_agree_on_the_sign": "no"}, "the zinc blende phase's energy over the wurtzite phase's, in meV per formula unit": {"r²SCAN+rVV10": -30.1, "r²SCAN": -30.1, "PBEsol": -28.9, "LDA": -30.0, "HSE06": -30.6, "methods_agree_on_the_sign": "yes"}, "the wurtzite phase's gap, in eV": {"r²SCAN+rVV10": -2.88, "r²SCAN": -2.89, "PBEsol": -2.58, "LDA": -2.76, "HSE06": -2.78, "methods_agree_on_the_sign": "yes"}, "the wurtzite phase's last filled and first empty levels, in eV": {"HSE06": [1.13, -1.65]}}, "phases": {"wurtzite": {"search": "PET-MAD relaxed 51 starts, of which 51 kept this phase, and r²SCAN+rVV10 refined 2.", "r²SCAN+rVV10": {"a_A": 3.185, "c_A": 5.085, "c_over_a": 1.597, "mean_u": 0.3827, "least_and_most_buckling_of_a_column_A": [0.44, 0.69], "volume_per_cation_site_A3": 22.33, "by_element": {"Al": {"coordination": 3.9, "bond_A": 1.897, "bader_charge_e": 2.5}, "Sn": {"coordination": 4.0, "bond_A": 2.047, "bader_charge_e": 2.02}, "Mg": {"coordination": 3.9, "bond_A": 2.05, "bader_charge_e": 1.7}, "N": {"coordination": 3.8, "bond_A": 1.924, "bader_charge_e": -2.34}}}, "r²SCAN": {"a_A": 3.189, "c_A": 5.094}, "PBEsol": {"a_A": 3.193, "c_A": 5.097}, "LDA": {"a_A": 3.167, "c_A": 5.055}, "gap_eV": {"r²SCAN+rVV10": 2.01, "r²SCAN": 2.01, "PBEsol": 1.53, "LDA": 1.66, "HSE06": 2.85}}, "layered hexagonal (held flat)": {"r²SCAN+rVV10": {"a_A": 3.366, "c_A": 4.289, "c_over_a": 1.274, "mean_u": 0.5, "least_and_most_buckling_of_a_column_A": [0.0, 0.0], "volume_per_cation_site_A3": 21.05, "by_element": {"Al": {"coordination": 4.4, "bond_A": 1.951, "bader_charge_e": 2.52}, "Sn": {"coordination": 4.7, "bond_A": 2.079, "bader_charge_e": 2.16}, "Mg": {"coordination": 4.8, "bond_A": 2.095, "bader_charge_e": 1.71}, "N": {"coordination": 4.4, "bond_A": 1.98, "bader_charge_e": -2.37}}}, "r²SCAN": {"a_A": 3.37, "c_A": 4.298}, "PBEsol": {"a_A": 3.378, "c_A": 4.297}, "LDA": {"a_A": 3.351, "c_A": 4.257}, "gap_eV": {"r²SCAN+rVV10": 2.21, "r²SCAN": 2.22, "PBEsol": 1.7, "LDA": 1.87, "HSE06": 3.01}, "last_filled_and_first_empty_levels'_shifts_from_the_wurtzite_phase_eV": {"HSE06": [0.42, 0.58]}}, "rock salt": {"search": "PET-MAD relaxed 51 starts, of which 51 kept this phase, and r²SCAN+rVV10 refined 2.", "r²SCAN+rVV10": {"a_A": 4.151, "volume_per_cation_site_A3": 17.88, "by_element": {"Al": {"coordination": 5.8, "bond_A": 2.045, "bader_charge_e": 2.53}, "Sn": {"coordination": 5.9, "bond_A": 2.128, "bader_charge_e": 2.27}, "Mg": {"coordination": 5.9, "bond_A": 2.14, "bader_charge_e": 1.72}, "N": {"coordination": 5.8, "bond_A": 2.066, "bader_charge_e": -2.4}}}, "r²SCAN": {"a_A": 4.156}, "PBEsol": {"a_A": 4.162}, "LDA": {"a_A": 4.126}, "gap_eV": {"r²SCAN+rVV10": 3.67, "r²SCAN": 3.65, "PBEsol": 2.91, "LDA": 3.02, "HSE06": 4.39}, "last_filled_and_first_empty_levels'_shifts_from_the_wurtzite_phase_eV": {"HSE06": [-0.17, 1.38]}}, "zinc blende": {"search": "PET-MAD relaxed 51 starts, of which 51 kept this phase, and r²SCAN+rVV10 refined 2.", "r²SCAN+rVV10": {"a_A": 4.472, "volume_per_cation_site_A3": 22.35, "by_element": {"Al": {"coordination": 4.0, "bond_A": 1.899, "bader_charge_e": 2.49}, "Sn": {"coordination": 4.0, "bond_A": 2.049, "bader_charge_e": 1.98}, "Mg": {"coordination": 4.0, "bond_A": 2.047, "bader_charge_e": 1.69}, "N": {"coordination": 3.9, "bond_A": 1.926, "bader_charge_e": -2.33}}}, "r²SCAN": {"a_A": 4.478}, "PBEsol": {"a_A": 4.483}, "LDA": {"a_A": 4.446}, "gap_eV": {"r²SCAN+rVV10": 2.38, "r²SCAN": 2.38, "PBEsol": 1.86, "LDA": 2.01, "HSE06": 3.2}, "last_filled_and_first_empty_levels'_shifts_from_the_wurtzite_phase_eV": {"HSE06": [-0.3, 0.06]}}}, "r²SCAN+rVV10_structure_of_the_wurtzite_phase": {"cell_A": [[9.554, 0.0, 0.0], [0.0, 11.032, 0.0], [0.0, 0.0, 10.17]], "fractional_positions": {"Al": "0.9960 0.0029 0.9966; 0.1616 0.2498 0.0002; 0.0020 0.1618 0.2498; 0.1640 0.4105 0.2480; 0.9976 0.9996 0.5008; 0.1608 0.2474 0.5018; 0.9994 0.1672 0.7476; 0.1594 0.4115 0.7533; 0.9987 0.4977 0.9945; 0.9995 0.6704 0.2573; 0.1635 0.9261 0.2572; 0.9969 0.5008 0.5088; 0.1569 0.7578 0.5096; 0.9947 0.6658 0.7448; 0.1653 0.9214 0.7430; 0.3293 0.1669 0.2569; 0.4999 0.4092 0.2521; 0.5039 0.2443 0.5042; 0.3310 0.4952 0.9971; 0.5049 0.7533 0.9880; 0.5020 0.9278 0.2553; 0.5069 0.7586 0.5121; 0.4996 0.9162 0.7501; 0.8363 0.2472 0.9919; 0.6680 0.1583 0.2561; 0.6694 0.9966 0.5014; 0.8341 0.2436 0.5068; 0.6689 0.1638 0.7421; 0.8340 0.4148 0.7503; 0.6685 0.5025 0.9905; 0.8334 0.7536 0.9918; 0.8360 0.9237 0.2522; 0.6714 0.4998 0.5136; 0.8366 0.7543 0.5073; 0.6718 0.6694 0.7499; 0.8364 0.9184 0.7497", "Sn": "0.1612 0.7549 0.9869; 0.5010 0.2476 0.9952; 0.3317 0.6691 0.2472; 0.3306 0.4933 0.5080; 0.8372 0.4107 0.2507; 0.6711 0.6737 0.2522", "Mg": "0.3350 0.0006 0.9969; 0.3340 0.9997 0.4962; 0.3310 0.1633 0.7400; 0.5042 0.4137 0.7496; 0.3347 0.6711 0.7491; 0.6697 0.9945 0.9954", "N": "0.9999 0.0016 0.1877; 0.1614 0.2499 0.1907; 0.9966 0.1654 0.4368; 0.1500 0.4147 0.4336; 0.9975 0.0043 0.6870; 0.1498 0.2561 0.6843; 0.9993 0.1679 0.9385; 0.1626 0.4171 0.9443; 0.0093 0.5081 0.1859; 0.1540 0.7585 0.1951; 0.9969 0.6635 0.4431; 0.1501 0.9114 0.4381; 0.9977 0.4998 0.6937; 0.1504 0.7544 0.6933; 0.9871 0.6576 0.9344; 0.1540 0.9266 0.9311; 0.3317 0.0019 0.2091; 0.5038 0.2462 0.2031; 0.3312 0.1857 0.4398; 0.5150 0.4163 0.4381; 0.3334 0.9846 0.6940; 0.5136 0.2437 0.6833; 0.3198 0.1755 0.9436; 0.5011 0.4284 0.9516; 0.3326 0.4877 0.1937; 0.5014 0.7636 0.1810; 0.3331 0.6775 0.4516; 0.5157 0.9095 0.4368; 0.3196 0.4931 0.7027; 0.5154 0.7513 0.6912; 0.3408 0.6598 0.9586; 0.5007 0.9066 0.9326; 0.6699 0.9993 0.2003; 0.8332 0.2374 0.1840; 0.6714 0.1649 0.4413; 0.8335 0.4143 0.4526; 0.6718 0.9981 0.6891; 0.8349 0.2505 0.6914; 0.6791 0.1703 0.9295; 0.8338 0.4154 0.9444; 0.6587 0.4966 0.1836; 0.8468 0.7569 0.1849; 0.6701 0.6646 0.4528; 0.8351 0.9144 0.4402; 0.6812 0.5070 0.6942; 0.8347 0.7521 0.6913; 0.6710 0.6666 0.9433; 0.8473 0.9105 0.9348"}}, "run_times": ["one phase's search with PET-MAD, and its r²SCAN+rVV10 relaxations in our DFT code, 6 runs (96 atoms): 84 to 399 s each on 8 vCPUs (AMD EPYC, Intel Xeon).", "one route's r²SCAN+rVV10 relaxations and elastic bands in our DFT code, with starts and steps from PET-MAD (96 atoms): 674 s on 8 vCPUs (Intel Xeon).", "r²SCAN+rVV10 single points in our DFT code, with a search for lower electronic states and Bader charges (96 atoms): 527 s on 8 vCPUs (AMD EPYC).", "the phases, bands and saddle relaxed again in r²SCAN, in our DFT code, with steps from PET-MAD (96 atoms): 651 s on 8 vCPUs (Intel Xeon).", "r²SCAN single points in our DFT code, with a search for lower electronic states (96 atoms): 156 s on 8 vCPUs (Intel Xeon).", "the phases, bands and saddle relaxed again in PBEsol, in our DFT code, with steps from PET-MAD (96 atoms): 420 s on 8 vCPUs (AMD EPYC).", "PBEsol single points in our DFT code, with a search for lower electronic states (96 atoms): 84 s on 8 vCPUs (Intel Xeon).", "the phases, bands and saddle relaxed again in LDA, in our DFT code, with steps from PET-MAD (96 atoms): 484 s on 8 vCPUs (Intel Xeon).", "LDA single points in our DFT code, with a search for lower electronic states (96 atoms): 111 s on 8 vCPUs (Intel Xeon).", "HSE06 single points in our DFT code, with a search for lower electronic states (96 atoms): 38 s on one H100."]}